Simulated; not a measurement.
{"formula": "Fe14GaAl", "space_group": "Cmmm", "property": "electric field gradients and quadrupole couplings", "method": {"name": "r²SCAN", "program": "dft", "known_error": "In our tests on 74 crystals, none a known magnet or with a U, 83 quadrupole couplings lay typically 10% from the measured ones, but small ones can be far off, and in four salts with nearly degenerate d orbitals Fe's Mössbauer splittings were mostly 1.6 to 3 times too large."}, "notes": ["The gradients are for atoms at rest. Vzz is the tensor's principal value of largest size. A coupling is the size of eQVzz/h, for the isotope's tabulated quadrupole moment Q (Stone, IAEA, INDC(NDS)-0833, 2021). A site's number counts its element's sites in the structure's order.", "The gradients are those of the magnetic state, whose order, uneven filling of the orbitals or slight distortion can give a site a gradient or an asymmetry that the structure's symmetry forbids. Where it makes a site's atoms differ, the largest is given. An NQR line leaves out the hyperfine field of that order, which would split it.", "The remaining notes are on the crystal's structure and ground state.", "r²SCAN puts the magnetic metals Cr, Fe and Co too low in energy beside many of their compounds, so one that has been made can seem unstable, most of all where that element is among its competing phases.", "r²SCAN can give a metal moments that are too large, or that the real one lacks, and can choose the wrong order."], "caution": "Some of these results are doubtful; see the notes after them.", "structure": {"cell": {"a": 5.925, "b": 8.041, "c": 8.019}, "sites": [["Fe", "2a", 0, 0, 0], ["Fe", "2b", 0.5, 0, 0], ["Fe", "4e", 0.25, 0.25, 0], ["Fe", "4f", 0.25, 0.25, 0.5], ["Fe", "8n", 0, 0.2482, 0.2544], ["Fe", "8o", 0.251, 0, 0.244], ["Ga", "2c", 0.5, 0, 0.5], ["Al", "2d", 0, 0, 0.5]], "relaxed_in": "r²SCAN", "starting_structure": "a calculated one from the Alexandria database"}, "values": {"sites": {"Fe1": {"Vzz_1e21_V_per_m2": -0.36, "asymmetry": 0.88}, "Fe2": {"Vzz_1e21_V_per_m2": -0.46, "asymmetry": 0.06}, "Fe3": {"Vzz_1e21_V_per_m2": 1.39, "asymmetry": 0.57}, "Fe4": {"Vzz_1e21_V_per_m2": -5.73, "asymmetry": 0.85}, "Fe5": {"Vzz_1e21_V_per_m2": -1.62, "asymmetry": 0.44}, "Fe6": {"Vzz_1e21_V_per_m2": -3.12, "asymmetry": 0.92}, "Ga": {"Vzz_1e21_V_per_m2": 2.42, "asymmetry": 0.52, "isotope": "69Ga", "quadrupole_coupling_size_MHz": 10.0, "highest_NQR_line_MHz": 5.23}, "Al": {"Vzz_1e21_V_per_m2": 1.21, "asymmetry": 0.36, "Vzz_axis": "along a", "isotope": "27Al", "quadrupole_coupling_size_MHz": 4.31, "highest_NQR_line_MHz": 1.26}}}, "ground_state": {"method": "r²SCAN", "program": "dft", "energy_above_hull_meV_per_atom": 23, "magnetic_order": "ferromagnetic"}, "notes_on_the_results": {"notes": ["By Löwdin's projections, Al's p orbital along the axis of Vzz holds 0.81 electrons, and the two across it 0.99 each on average. These counts move charge from anions to cations, so they compare only between sites with like neighbours, and to about 0.03 electron. In our tests an imbalance of under 0.2 electron followed the gradient poorly.", "At Fe1, Fe2, Fe3, Fe4, Fe5, Fe6 and Ga, a coarser mesh of k-points may change the gradient by up to a quarter, or by 0.04 × 10²¹ V/m² where it is small.", "Where the asymmetry is near 1, Vzz's sign and axis say little."]}, "run_times": {"this_property": ["r²SCAN single point with electric field gradients, 2 runs (16 atoms, spin-polarised): 65 s (500 k-points) and 88 s (960 k-points) on 16 vCPUs (AMD EPYC).", "r²SCAN single point (16 atoms, 1,152 k-points, spin-polarised): 2.5 min on 16 vCPUs (AMD EPYC).", "Together these used 82 vCPU-minutes."]}}